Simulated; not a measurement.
{"fragment": "AlH", "formula": "AlH", "face": "Pt(111)", "about": "Part of a network of reactions for the thermal atomic layer deposition of Pt on itself. The slab was cut from the crystal at rev-vdW-DF2's lattice (a = 3.954 Å), and is 6.8 Å thick, with its lowest 50% of atoms held. In rev-vdW-DF2's tests of this slab with Cl, CO and an adatom, a finer k-mesh than the energies' moved an energy of adsorption by up to 0.02 eV (1.5%), a wider cell (where the site was the same) by 0.03 eV (1.7%), and more held layers by 0.04 eV (2.7%), where the percentages are of those energies' mean size.", "method": "Plane-wave PAW DFT. rev-vdW-DF2 made the structures and vibrations, from starts that learned potentials proposed, and r²SCAN+rVV10, optB88-vdW and RPBE are single points on those structures. optB88-vdW is close kin to rev-vdW-DF2, so their agreement shows little, and RPBE has no dispersion, so it binds large fragments too weakly. A star marks what is adsorbed. Each fragment is alone in its cell on a clean face, where a film that grows is crowded and rough. Energies are electronic, with no zero-point energy unless they say so. The slab is Pt76, with its lowest 38 atoms held, in a cell of 1.29 nm² by 22.5 Å, with a dipole correction. Its k-mesh is 2×2 shifted for structures and 3×3 shifted for energies, which are extrapolated from a Gaussian smearing of 0.2 eV. Each energy had a search for lower electronic states. rev-vdW-DF2's also tested for a magnet, and the other methods have spin only where it found one. Free molecules and solids were relaxed in rev-vdW-DF2 too, in cells and meshes of their own, and each method has one cutoff for them and the slab. Atoms count as bonded within 1.22 times the sum of their covalent radii plus 0.1 Å, and hollows of different stacking aren't told apart. Wavenumbers are with the slab held still, so by the reduced mass the stretch of a bond to one of its atoms is too low, by up to about half where that atom is much the lighter.", "search": "The learned potential PET-MAD relaxed 32 starts, which were made by docking it at random sites. It then tried 16 changes to the lowest. Another learned potential relaxed 48 more starts. DFT relaxed 2 of the proposed structures.", "known_errors": ["Against 9 binding energies of H, O and small molecules on Ru, Rh and Ir, derived from measurements, the mean absolute error was 0.33 eV (29% of the mean size) in rev-vdW-DF2, 0.49 (43%) in r²SCAN+rVV10, 0.33 (29%) in optB88-vdW and 0.29 (25%) in RPBE. In rev-vdW-DF2, all of them were too strong. RPBE's error is mostly that of NH₃ and two alkanes, which it binds too weakly or not at all. In rev-vdW-DF2, 7 differences between them of over 0.2 eV (0.61 on average) were 25% off, and 100% had the right sign. So rev-vdW-DF2 missed our pass mark (0.2 eV and 25%, with differences under 50% off and 85% right in sign). Trends between faces are barely tested. No measured case had a halogen, a precursor or a large ligand, or was on Mo or a compound.", "In all 26 whole reactions that were checked against tabulated enthalpies (of metal halides, carbonyls and RuO₄), all four methods put the way from the gaseous precursor to the film too far uphill, by a mean 1.6 to 1.9 eV a molecule (47% to 57% of the mean size). Their spread doesn't show this error, and how it's shared among the steps is unknown.", "A random 75 early fragments were searched again, about three times as hard and from another seed. In rev-vdW-DF2 that found a state over 0.1 eV lower (3% of a mean formation energy) in 6 of them, by at most 0.8 eV. The larger ones among them had had about 50 to 65 starts on PET-MAD, where later ones have 112."], "first_starts_that_became_something_else_on_PET-MAD": {"Al* + H*": 24}, "formation_energy_eV": {"reaction": "Al(solid) + 0.5 H2(g) → AlH*", "rev-vdW-DF2": -2.06, "r²SCAN+rVV10": -2.21, "optB88-vdW": -2.17, "RPBE": -1.72, "range": "0.49 eV, 24% of their mean size (0.15 eV without RPBE)", "signs": "agree"}, "in_rev-vdW-DF2": {"bonded": "Al to 3 Pt", "bonds_to_the_slab_Å": {"Al1–Pt(s)": [2.46, 2.46, 2.46]}, "own_bonds_Å": {"Al1–H2": 1.58}, "bader_charge_e": 1.41, "bader_charges_e": {"Al1": 2.06, "H2": -0.66}, "work_function_eV": {"clean": 5.95, "with_it": 5.78}, "d_band_centre_of_the_bonded_atoms_when_clean_eV": -2.18, "largest_move_of_a_slab_atom_Å": 0.09, "wavenumbers_cm-1": "165 168 342 421 423 1892", "poses_and_their_eV_above_it_on_the_structures_mesh": [["Al to 3 Pt", 0.0], ["Al to 3 Pt", 0.02]], "structure_Å": "Al1 0.00 0.00 1.87; H2 0.00 0.00 3.45; Pt(s) -1.66 -0.20 0.07; Pt(s) 0.99 -1.35 0.07; Pt(s) 0.66 1.53 0.07"}, "run_times": ["a search for a fragment's poses with the learned potential PET-MAD (78 atoms): 111 s on 16 vCPUs (AMD EPYC).", "relaxations with a learned potential, and not DFT (78 atoms): 4 s on one shared H100.", "rev-vdW-DF2 relaxation of a slab, 3 runs (76 to 78 atoms): 82 to 181 s each on 16 vCPUs (AMD EPYC, Intel Xeon).", "rev-vdW-DF2 single point on a slab, with a search for lower electronic states, 3 runs (76 to 78 atoms): 46 to 542 s each on 16 vCPUs (AMD EPYC, Intel Xeon).", "r²SCAN+rVV10 single point on a slab, with a search for lower electronic states, 2 runs (76 to 78 atoms): 208 to 526 s each on 16 vCPUs (AMD EPYC, Intel Xeon).", "optB88-vdW single point on a slab, with a search for lower electronic states, 2 runs (76 to 78 atoms): 70 to 71 s each on 16 vCPUs (AMD EPYC, Intel Xeon).", "RPBE single point on a slab, with a search for lower electronic states, 2 runs (76 to 78 atoms): 46 to 78 s each on 16 vCPUs (AMD EPYC).", "rev-vdW-DF2 force constants of an adsorbate by finite differences in the DFT code (78 atoms): 408 s on 16 vCPUs (AMD EPYC)."]}